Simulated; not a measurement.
{"formula": "Ca2ZrO4", "space_group": "Pbam", "property": "point defect", "of": {"defect": "Ca vacancy"}, "method": {"name": "HSE06 supercell at one k-point, with the atoms held where r²SCAN left them after a search in PBEsol, and corrected for its size", "program": "VASP 6.6.1, with our DFT code for the band gap and the permittivities, and pydefect 0.10.1 for the correction", "known_error": "This sort of defect wasn't checked systematically, but donors' levels deeper than 0.1 eV were 0.3 eV from measured ones on average, and anion vacancies' 0.5 eV; it binds localised holes less deeply than our study in r²SCAN, by up to 2 eV in the widest gaps."}, "notes": ["Charges from +2 to −2 were calculated, in a supercell of 84 atoms whose images lie 11.4 Å apart. There, at one mean-value k-point, away from Γ, VASP relaxed 36 defect structures with PBEsol, and then, with r²SCAN, the best at each charge that the defect held. A relaxation stops, often at its first step in the second functional, once it is predicted to gain under 4 meV more in the first or 8 meV in the second, and that gain is counted. One that runs out of steps may have up to 50 meV left. The size correction (after Kumagai and Oba) uses a static permittivity of 13 to 25 by axis.", "At a charge of 0 or above, the vacancy's holes can bond the anions around it in many ways. So further starting structures brought those anions together, or moved one towards the empty site. The most promising new structures, if any, were also relaxed in r²SCAN, and count where it finds them clearly lower. A still lower one isn't ruled out.", "Only the nearest neighbours are listed, so longer bonds may be left out.", "The remaining notes are on the crystal's structure and ground state.", "The gap in r²SCAN is typically 20 to 30% too narrow, by our tests."], "caution": "Some of these results are doubtful; see the notes after them.", "values": {"host_band_gap_eV": 5.46, "stable_charges": [2, 0, -2], "further_charges_may_be_stable": true, "transition_levels": [{"charges": "+2/0", "above_valence_band_eV": 0.86, "below_conduction_band_eV": 4.61}, {"charges": "0/-2", "above_valence_band_eV": 0.94, "below_conduction_band_eV": 4.53}]}, "structure": {"cell": {"a": 5.716, "b": 9.854, "c": 3.289}, "sites": [["Ca", "4g", 0.0667, 0.3197, 0], ["Zr", "2b", 0, 0, 0.5], ["O", "4g", 0.2293, 0.0439, 0], ["O", "4h", 0.1389, 0.8055, 0.5]], "relaxed_in": "r²SCAN", "starting_structure": "a calculated one from the Open Quantum Materials Database"}, "ground_state": {"method": "r²SCAN", "program": "our DFT code", "energy_above_hull_meV_per_atom": 0, "magnetic_order": "none"}, "notes_on_the_results": {"notes": ["VASP then ran HSE06 on five of the defect's structures and on the perfect cell, with the atoms held. Those are the states that were stable in r²SCAN or might become so, and the hybrid hasn't tested any other charge. The valence-band top is the perfect cell's highest level, moved by r²SCAN's step from its k-point to the true top, and the gap of 5.5 eV is HSE06's by our DFT code.", "As the Fermi level rises through the gap, the defect's charge goes from +2 to 0, then −2. (+2/0) lies 0.86 eV above the valence-band top and 4.61 eV below the conduction-band bottom. It takes more than one electron at once, but there the charge +1 lies 0.05 eV higher, so near that a negative U isn't shown. (0/−2) lies 0.94 eV above the valence-band top and 4.53 eV below the conduction-band bottom. It takes more than one electron at once (negative U), and there the charge −1 lies 0.14 eV higher.", "Counting from the valence-band top, the study from r²SCAN's energies, in the same gap, has (+2/−1) unsettled at 0.69 eV; (−1/−2) at 1.20 eV. That study's energy at a charge of −1 isn't plain r²SCAN's, whose self-interaction tends to spread a carrier. The trapped hole's energy is taken from its orbital, as calculated in the same structure without that carrier.", "At a charge of −2, its 6 nearest O (at first 2.35 to 2.50 Å away) move about 0.15 Å outwards. At a charge of 0, one O atom nearby moves 1.2 Å, and then has 1 O at 1.52 Å. At a charge of +2, one O atom nearby moves 2.0 Å, into the empty site, and then has 2 O at 1.50 Å.", "At a charge of +1, HSE06 leaves a force of 2.1 eV/Å, net of any in the perfect cell, on an atom of a localised state that misses being stable by 0.05 eV, so that state might gain up to some tenths of an eV by relaxing. With self-interaction taken out, the study in r²SCAN traps a hole 1.20 eV from the valence-band top, at a charge of −1. Methods can differ by half an eV or more on such a carrier, even on one structure.", "HSE06 often makes so wide a gap too narrow, by a few tenths of an eV or, in the widest, by over 2 eV, so levels may lie further from one edge or both than is given, and one just inside the true gap may be missed.", "The remaining notes are on the crystal's structure and ground state.", "Learned potentials relaxed some other structures of this formula and put them higher, and DFT didn't calculate them, so one may still be lower."]}, "run_times": {"this_property": ["Our DFT code, r²SCAN single point (14 atoms, 60 k-points): 12 s on 4 vCPUs (Intel Xeon Platinum 8259CL).", "Our DFT code, HSE06 single point with band energies (14 atoms, 30 k-points, bands at 1 k-point): 30 s on 16 vCPUs (AMD EPYC).", "Our DFT code, r²SCAN single point with band energies (14 atoms, 135 k-points, bands at 4 k-points): 13 s on 4 vCPUs (Intel Xeon 6975P-C).", "Our DFT code, r²SCAN DFPT Γ-point phonons, permittivity and Born charges with their ground state (14 atoms, 60 k-points, further k-points of its own for the field's response): 68 s on 4 vCPUs (Intel Xeon 6975P-C).", "pydefect, finite-size charge corrections, 39 runs: 2 to 3 s each on 4 vCPUs, summing to 90 s.", "Its runs, timed or not, include those on the perfect crystal, and the semilocal search for the defect's structures."]}}